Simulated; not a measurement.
{"formula": "BaTi6O12", "space_group": "C2/m", "property": "relaxed structure and formation energy", "method": {"name": "r²SCAN+U (U = 1.4 eV on Ti)", "program": "dft", "known_error": "On oxides and halides with a U in our tests, it missed measured formation enthalpies by 0.03 eV per atom and volumes by 1% on average. Its competing phases and elements may have used any of our builds. Put on one zero, their energies agreed within 0.13 meV per atom in nine of ten, but about one magnetic run in fifty ended in another state."}, "notes": ["The hull is built from a list of measured and predicted phases of these elements, in the same method. Most of those were relaxed by a learned potential and then loosely by DFT, which in a few left the potential's cell as it was.", "The energies of the metals with a U, and of O₂, F₂ and Cl₂, each have a shift that is fitted to measured formation enthalpies.", "A label such as Ti1 counts that element's sites, in the structure's order.", "The formation energy is relative to bcc Ba, Ti's fitted energy and O₂'s fitted energy.", "The relaxed crystal is itself among the listed phases, one from the Materials Project.", "In our tests on six oxides and oxyhalides of Ti or V with one d electron, the gap in r²SCAN with a U was 0.1 to 0.7 eV too narrow in three, but about 0.8 too wide in the three whose measured gaps are only 0.1 to 0.2 eV.", "r²SCAN+U can choose the wrong magnetic order, or give one to a crystal that really has none.", "A U can give moments to a compound with one d electron that really has none, as it does the metal SrVO₃, and VO₂, whose ions really pair."], "caution": "Some of these results are doubtful; see the notes after them.", "values": {"formation_energy_eV_per_atom": -3.32, "energy_above_hull_meV_per_atom": 0, "band_gap_eV": 0.58, "density_g_per_cm3": 4.46, "volume_Å3_per_atom": 12.09, "magnetic_order": "ferromagnetic", "kind_of_order_is_decided_in_this_method": false, "net_moment_μB_per_formula_unit": 2.0, "dimensions_of_bonding": 3, "is_polar": false, "nearest_neighbours_Å": {"Ti–O": 1.91, "Ba–O": 2.8}, "neighbours": {"Ba": "10 O (4 at 2.80 and 6 at 3.18 to 3.21 Å) [2 more O at 3.63 Å]", "Ti1 and Ti2": "6 O at 1.91 to 2.01 Å [TiO₆ octahedron, angles 83 to 98°]", "Ti3 and Ti4": "6 O at 1.92 to 2.08 Å [TiO₆ octahedron, angles 80 to 97°]", "O1, O4 and O6": "3 Ti at 1.91 to 2.01 Å", "O2 and O3": "3 Ti at 2.01 to 2.02 Å and 2 Ba at 3.18 to 3.21 Å", "O5": "3 Ti (1 at 1.94, 1 at 1.97 and 1 at 2.03 Å) and 1 Ba at 3.20 Å", "O7 and O8": "3 Ti at 1.97 to 2.08 Å and 1 Ba at 2.80 Å"}, "shortest_distances_of_other_pairs_Å": {"Ti–Ti": 2.85, "Ba–Ti": 3.71, "Ba–Ba": 3.98}, "lowest_mixture_of_other_formulas": [{"formula": "Ba3Ti20O40", "space_group": "C2/m", "share_of_atoms": 0.834, "formation_energy_eV_per_atom": -3.323, "structure_is_from": "the Materials Project"}, {"formula": "Ba4Ti12O27", "space_group": "C2/m", "share_of_atoms": 0.101, "formation_energy_eV_per_atom": -3.366, "structure_is_from": "the Materials Project"}, {"formula": "Ba2Ti13O22", "space_group": "C2/m", "share_of_atoms": 0.065, "formation_energy_eV_per_atom": -3.213, "structure_is_from": "the Materials Project"}], "energy_above_that_mixture_meV_per_atom": 0}, "structure": {"cell": {"a": 14.219, "b": 8.905, "c": 9.98, "beta": 133.34}, "sites": [["Ba", "4g", 0, 0.2232, 0], ["Ti", "4i", 0.1632, 0, 0.8194], ["Ti", "4i", 0.3518, 0, 0.5215], ["Ti", "8j", 0.1459, 0.1602, 0.4775], ["Ti", "8j", 0.1638, 0.3398, 0.8151], ["O", "4i", 0.1498, 0, 0.6159], ["O", "4i", 0.1579, 0, 0.3468], ["O", "4i", 0.1977, 0, 0.0514], ["O", "4i", 0.464, 0, 0.2843], ["O", "8j", 0.0402, 0.1669, 0.7252], ["O", "8j", 0.1554, 0.3345, 0.6151], ["O", "8j", 0.1621, 0.3373, 0.3589], ["O", "8j", 0.2076, 0.3379, 0.0552]], "relaxed_in": "r²SCAN+U (U = 1.4 eV on Ti)", "before_relaxation": {"source": "a calculated one from the Materials Project", "space_group": "C2/m", "cell": {"a": 14.231, "b": 8.892, "c": 10.004, "beta": 133.56}, "sites": [["Ba", "4g", 0, 0.2206, 0], ["Ti", "4i", 0.1643, 0, 0.82], ["Ti", "4i", 0.3513, 0, 0.5211], ["Ti", "8j", 0.1464, 0.1615, 0.4783], ["Ti", "8j", 0.1641, 0.3384, 0.8152], ["O", "4i", 0.1505, 0, 0.6156], ["O", "4i", 0.1565, 0, 0.3464], ["O", "4i", 0.1975, 0, 0.0508], ["O", "4i", 0.4633, 0, 0.2862], ["O", "8j", 0.0397, 0.1679, 0.7233], ["O", "8j", 0.1578, 0.3334, 0.618], ["O", "8j", 0.1616, 0.3366, 0.3582], ["O", "8j", 0.2061, 0.3372, 0.0534]]}}, "notes_on_the_results": {"notes": ["A learned potential took the relaxation's first steps, and DFT finished it. Its relaxation looked for no distortion of lower symmetry, except any that an order of spins or orbitals brings. A separate calculation of its harmonic phonons, in the same method, gave an imaginary mode. That may mean that the crystal would distort at 0 K, but in a metal or a magnet it can also be only an error of that calculation. These values are for the structure as given.", "Through its 10 O, Ba shares faces with 1 Ba and 2 Ti, edges with 6 Ti, and corners with 12 Ti. Through its 6 O, each Ti shares a face with 0 to 1 Ba, edges with 0 to 2 Ba and 4 Ti, and corners with 1 to 4 Ba and 4 Ti (Ti–O–Ti 127 to 133°).", "Another structure of this formula, one from the Materials Project in space group I4/m, is level with the crystal, and has nearly the same volume.", "The magnetic order is undecided, since the lowest states are too close to rank with confidence.", "Occupations of the d shells' natural orbitals, out of 1 for each spin, with U = 1.4 eV on Ti: Ti1, majority 0.31, 0.30, 0.17 × 2, 0.16 and minority 0.29 × 2, 0.16 × 2, 0.14; Ti2, majority 0.31, 0.30, 0.18, 0.16 × 2 and minority 0.29 × 2, 0.16 × 2, 0.14; Ti3, majority 0.55, 0.28, 0.25, 0.15, 0.14 and minority 0.26, 0.25, 0.13 × 2, 0.10; Ti4, majority 0.55, 0.28, 0.25, 0.15, 0.14 and minority 0.26, 0.25, 0.14, 0.13, 0.10.", "Whether the band gap is direct is left open, since the calculated cell is nearly 3 copies of a smaller one, whose bands it folds together."]}, "run_times": {"relaxation_and_ground_state": ["The learned potential PET-MAD, first guess at the structure, which DFT may not use (38 atoms): 16 s on 4 vCPUs (Intel Xeon).", "r²SCAN+U single point, 33 runs: from 12 s (38 atoms, 45 k-points, light settings) to 3.5 min (38 atoms, 120 k-points, spin-polarised) on 16 vCPUs (AMD EPYC), summing to 25 min.", "r²SCAN+U search for the lowest filling of the orbitals (38 atoms, 9 k-points, spin-polarised, light settings): 97 s on 4 vCPUs (AMD EPYC).", "r²SCAN+U relaxation, 4 runs (spin-polarised): from 51 s (38 atoms, 45 k-points, 8 steps) to 30 min (38 atoms, 96 k-points, 35 steps) on 16 vCPUs (AMD EPYC), summing to 44 min.", "r²SCAN+U single point, 36 runs (spin-polarised, light settings): from 78 s (38 atoms, 45 k-points) to 13 min (152 atoms, 12 k-points) on 16 vCPUs (AMD EPYC), summing to 2.1 h.", "r²SCAN+U single point (76 atoms, 24 k-points, spin-polarised, light settings): 10 min on 32 vCPUs (AMD EPYC).", "r²SCAN+U relaxation (38 atoms, 96 k-points, spin-polarised, 2 steps): 9.1 min on 16 vCPUs (AMD EPYC).", "r²SCAN+U single point with band energies, 2 runs (38 atoms, 96 k-points, spin-polarised): 55 s (bands at 24 k-points) and 83 s (bands at 79 k-points) on 16 vCPUs (AMD EPYC).", "Together these used 60 vCPU-hours."]}}